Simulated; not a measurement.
{"formula": "Rb2Pu3ZrO12", "space_group": "Cm", "property": "effective masses", "method": {"name": "r²SCAN without spin–orbit coupling or phonons, as the bare bands' conductivity masses, averaged over each edge's carriers at 300 K", "program": "The DFT code and BoltzTraP2 26.3.1"}, "notes": ["A carrier's mass is the harmonic mean over directions.", "The distance to the next band is the least at one k-point, among the states within 0.1 eV of the edge.", "A density-of-states mass is that of one band with both spins which would hold as many carriers.", "The moments are held in their order, which a real crystal may have lost at 300 K. Another order, even of nearly the same energy, can halve or double a heavy mass.", "In reality an actinide's 5f bands are much changed by spin–orbit coupling and by correlation, which are left out, so the figures for any edge that is made of them are only a rough guide.", "Coordinates of k are in the reciprocal axes of the conventional cell.", "The remaining notes are on the crystal's structure and ground state.", "A partly filled 5f shell has several states in r²SCAN, and a calculation can end in one that is up to 0.1 eV per atom above the lowest, with another gap and another ranking of the magnetic orders. An order of the 5f electrons can distort a crystal far more here than it really does: in our tests it strained a cubic one by 3.5%.", "r²SCAN puts the filled 5f levels of plutonium too high and the empty ones too low, so the real gap may be much wider than r²SCAN's, as it was by 1.5 to 2 eV in our tests of three dioxides.", "With spin–orbit coupling a gap in r²SCAN is usually too narrow, so it needn't be nearer the real one than the gap without.", "r²SCAN can choose the wrong magnetic order, or give one to a crystal that really has none."], "caution": "Some of these results are doubtful; see the notes after them.", "structure": {"cell": {"a": 13.041, "b": 7.817, "c": 7.619, "beta": 123.36}, "sites": [["Rb", "2a", 0, 0, 0], ["Rb", "2a", 0.2947, 0, 0.842], ["Pu", "2a", 0.644, 0, 0.9233], ["Pu", "4b", 0.3939, 0.25, 0.4231], ["Zr", "2a", 0.6441, 0, 0.4235], ["O", "2a", 0.3254, 0, 0.3484], ["O", "2a", 0.5783, 0, 0.1101], ["O", "2a", 0.7098, 0, 0.7366], ["O", "2a", 0.9622, 0, 0.4987], ["O", "4b", 0.0142, 0.3084, 0.3571], ["O", "4b", 0.0163, 0.3124, 0.7467], ["O", "4b", 0.271, 0.3118, 0.0998], ["O", "4b", 0.2735, 0.3081, 0.4892]], "relaxed_in": "r²SCAN", "starting_structure": "a calculated one from the Alexandria database"}, "values": {"electron_mass_mₑ": 6.2, "electron_masses_by_direction_mₑ": {"at 22° from the normal to the ab plane": 3.0, "along b": 8.6, "at 2° from [10−1]": 27}, "electron_density_of_states_mass_mₑ": 6.8, "effective_density_of_conduction_states_at_300_K_per_cm3": 4.5e+20, "conduction_bottom_at": "zone-boundary point k = (1, 0, −0.5)", "distance_to_the_next_conduction_band_of_its_spin_eV": 0.02, "distance_to_the_conduction_bottom_of_the_other_spin_eV": 0.76, "hole_mass_mₑ": 8.2, "hole_masses_by_direction_mₑ": {"at 2° from c": 3.6, "at 2° from the normal to the bc plane": 19, "along b": 29}, "hole_density_of_states_mass_mₑ": 6.2, "effective_density_of_valence_states_at_300_K_per_cm3": 3.9e+20, "valence_top_at": "zone-boundary point k = (0.5, 0.5, 0)", "distance_to_the_next_valence_band_of_its_spin_eV": 0.1, "distance_to_the_valence_top_of_the_other_spin_eV": 1.12}, "ground_state": {"method": "r²SCAN", "program": "dft", "energy_above_hull_meV_per_atom": 124, "magnetic_order": "ferromagnetic", "kind_of_order_is_decided_in_this_method": false}, "notes_on_the_results": {"notes": ["The gap of these bands, 0.49 eV, is well under HSE06's, 1.98, so their edges may be other states than the real ones, or have other shapes.", "The remaining notes are on the crystal's structure and ground state.", "The crystal's relaxation began in space group R-3m with 18 atoms in the primitive cell, and didn't keep that symmetry.", "The ground state's moments on plutonium are the spins alone, without the orbital moments that spin–orbit coupling brings. The real moments on plutonium, and their order, may be quite different, or they may vanish.", "The magnetic order is undecided, since an order that lay near or below parallel spins in rougher runs has no final run on this structure."], "on_the_method": {"known_error": "We have no test on magnets or on bands as narrow as its electrons' and holes', whose masses depend strongly on the functional, and whose real carriers often hop as small polarons."}}, "run_times": {"this_property": ["r²SCAN single point with band energies, 4 runs (18 atoms, 5×5×5 k-mesh, spin-polarised): from 3.1 min (bands at 55 k-points) to 5.8 min (bands at 320 k-points) on 16 vCPUs (Intel Xeon), summing to 17 min.", "BoltzTraP2, band interpolation and Boltzmann transport (18 atoms, 9 bands, 310 irreducible k-points): 5 s on 4 vCPUs (AMD EPYC).", "Together these used 4.5 vCPU-hours."]}}